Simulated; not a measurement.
{"formula": "Ba2MnSe3", "space_group": "Pnma", "property": "effective masses", "method": {"name": "r²SCAN+rVV10 without spin–orbit coupling or phonons, as the bare bands' conductivity masses, averaged over each edge's carriers at 300 K", "program": "The DFT code and BoltzTraP2 26.3.1", "known_error": "We have no test on magnets, whose masses depend strongly on the functional."}, "notes": ["A carrier's mass is the harmonic mean over directions.", "The distance to the next band is the least at one k-point, among the states within 0.1 eV of the edge.", "The masses are averaged over magnetic domains.", "The moments are held in their order, which a real crystal may have lost at 300 K. Another order, even of nearly the same energy, can halve or double a heavy mass.", "The remaining notes are on the crystal's structure and ground state.", "Without a U, the gap in r²SCAN+rVV10 of a compound with moments on an open d shell can be several times too narrow.", "r²SCAN+rVV10 can choose the wrong magnetic order, or give one to a crystal that really has none."], "values": {"electron_mass_mₑ": 0.62, "electron_masses_by_direction_mₑ": {"along b": 0.46, "along a": 0.68, "along c": 0.82}, "electron_density_of_states_mass_mₑ": 0.61, "effective_density_of_conduction_states_at_300_K_per_cm3": 1.2e+19, "distance_to_the_next_conduction_band_of_its_spin_eV": 0.11, "hole_mass_mₑ": 2.5, "hole_masses_by_direction_mₑ": {"along c": 1.4, "along a": 2.7, "along b": 7.8}, "hole_density_of_states_mass_mₑ": 2.3, "effective_density_of_valence_states_at_300_K_per_cm3": 8.7e+19, "distance_to_the_next_valence_band_of_its_spin_eV": 0.0}, "structure": {"cell": {"a": 9.117, "b": 4.46, "c": 17.721}, "sites": [["Ba", "4c", 0.0813, 0.25, 0.2129], ["Ba", "4c", 0.2436, 0.25, 0.9568], ["Mn", "4c", 0.1278, 0.25, 0.6336], ["Se", "4c", -0.0016, 0.25, 0.3996], ["Se", "4c", 0.1827, 0.25, 0.7731], ["Se", "4c", 0.3757, 0.25, 0.572]], "relaxed_in": "r²SCAN+rVV10", "starting_structure": "a measured one from the Crystallography Open Database"}, "ground_state": {"method": "r²SCAN+rVV10", "program": "dft", "energy_above_hull_meV_per_atom": 0, "magnetic_order": "antiferromagnetic"}, "notes_on_the_results": {"notes": ["The magnetic cell is twice as large as the crystal's primitive cell. That folds the bands, so the next band can be the same one, brought from another wavevector."]}, "run_times": {"this_property": ["r²SCAN+rVV10 single point with band energies, 10 runs (48 atoms, 36 k-points, spin-polarised): from 60 s (bands at 1 k-point) to 9.1 min (bands at 160 k-points) on 16 vCPUs (AMD EPYC), summing to 62 min.", "BoltzTraP2, band interpolation and Boltzmann transport (48 atoms, 24 bands, 467 irreducible k-points): 12 s on 4 vCPUs (AMD EPYC).", "Together these used 16 vCPU-hours."]}}